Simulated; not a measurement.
{"formula": "Sc2IrAl3", "space_group": "P6_3/mmc", "property": "phonon-limited electrical resistivity", "method": {"name": "An attempt at harmonic phonons and their coupling to the electrons by linear response in r²SCAN, without spin–orbit coupling, and then at the Boltzmann equation, whose result our own script scales to the converged plasma energy", "program": "dft", "known_error": "In our tests it gave 0.35 to 1.6 times the measured resistivities of 37 compounds, and typically 0.85 times."}, "notes": ["The DFT code relaxed the crystal again in r²SCAN, where its volume is the same. Linear response gave its harmonic phonons and their coupling to the electrons, on a mesh that stands for a supercell 16 Å wide. The electrons' smearing of 0.4 eV, with which the phonons were calculated, can hide a weak charge-density wave. For the sums over the Fermi surface, the phonons and their coupling were interpolated onto a much denser mesh.", "Spin–orbit coupling is left out, which may matter with Ir."], "caution": "Some of these results are doubtful; see the notes after them.", "values": {"resistivity_300K_microohm_cm": null}, "structure": {"cell": {"a": 5.286, "c": 8.45}, "sites": [["Sc", "4f", "1/3", "2/3", 0.0564], ["Ir", "2a", 0, 0, 0], ["Al", "6h", 0.8339, 0.6678, 0.25]], "relaxed_in": "r²SCAN", "starting_structure": "a calculated one from the Open Quantum Materials Database"}, "ground_state": {"method": "r²SCAN", "program": "dft", "energy_above_hull_meV_per_atom": 0, "magnetic_order": "ferromagnetic", "kind_of_order_is_decided_in_this_method": false}, "notes_on_the_results": {"notes": ["No value is given. The ground state has moments, which a run in PBEsol didn't keep, and this calculation is of the crystal without them.", "The run's numbers follow all the same. They may be far off.", "By the Boltzmann equation, phonons give a perfect crystal 45.7 μΩ cm at 300 K, as the inverse of its mean conductivity. It is 67.8 in the plane of a and b, and 27.7 along c.", "Carriers, in r²SCAN: a plasma energy of 2.04 eV, 0.47 states per eV per atom at the Fermi level, and a root mean square speed of 0.24 × 10⁶ m/s. The plasma energy is a root mean square over directions. It is 1.70 in the plane of a and b, and 2.58 along c.", "Scattering: λ = 0.17, and λ_tr = 0.19 with each collision counted by how much it turns the current. Half of λ_tr comes from phonons under 24.1 meV. The lifetime, by Drude's formula, is 25.8 fs.", "In μΩ cm, the resistivity is 1207 λ_tr over the square of the plasma energy in eV, times 0.91 for how fully 300 K excites the phonons, and times 0.92 for the rest: the current favours the states that scatter least, and the bands change within kT of the Fermi level. With only the temperature and the phonons' excitation changed, as in Ziman's formula, it rises by 0.391% per K at 300 K, and falls to 5.00 μΩ cm at 77 K, where that formula errs high. Half of the resistivity at 77 K comes from phonons under 19.5 meV.", "The mean free path, weighted by the current, is 9.04 nm. A square wire 8 nm wide along c, the best of three directions at right angles, would have 45.3 μΩ cm, if its walls scatter every electron diffusely. Wires in other directions may differ: in our two tests on cubic metals, they gave up to 7% more in NiAl, and about twice as much in ReO₃.", "By Drude's formula, the resistivity is scaled from the plasma energy on the Fermi surface's mesh to the converged one. The mean free path isn't scaled, and its change with the mesh isn't given. With an eighth of the points on the mesh for the Fermi surface, the resistivity comes out within 1%, and the wire's differs by 1%. The full mesh's density of states is within 3% of the converged one. The phonons' own mesh wasn't refined. At q = (0.5, 0, 0) and q = (0.5, 0, 0.5) in the reciprocal axes of the cell that is given, where a distortion would double the primitive cell, the phonons are merely interpolated, so an instability there could be missed.", "The remaining notes are on the crystal's structure and ground state.", "The magnetic order is undecided, since the lowest states are too close to rank with confidence. DFT often gives a metal weak moments that the real one lacks, so this one's may not be real."]}, "run_times": {"this_property": ["r²SCAN single point, 2 runs (12 atoms): 7 s (75 k-points) and 19 s (600 k-points) on 4 vCPUs (Intel Xeon).", "r²SCAN relaxation (12 atoms, 245 k-points, 3 steps): 10 s on 16 vCPUs (Intel Xeon).", "r²SCAN DFPT electron–phonon coupling with its ground state, Boltzmann resistivity and Eliashberg equations (12 atoms, 144 k-points, 18-point q-mesh, 3,888-point fine k- and q-mesh): 9.7 min on 60 vCPUs (Intel Xeon).", "Together these used 9.8 vCPU-hours."]}}